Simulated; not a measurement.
{"formula": "Rb4CaBr6", "space_group": "R-3c", "property": "surface energy and band edges", "of": {"face": "(1 0 -1 1)", "terminations": ["Br, with half a plane of Rb at 0.43 Å and Rb at 1.58 Å beneath it as cut", "Br, with half a plane of Rb at 0.43 Å and Rb at 1.58 Å beneath it as cut"]}, "method": {"name": "r²SCAN+rVV10 on a slab, with HSE06 for the band edges that are marked so", "program": "dft", "known_error": "In our tests on ten faces, ionisation energies were on average 0.4 eV off in HSE06 and 0.8 in r²SCAN, and up to 1.1 and 1.7 too low (MgO), and seven faces' affinities 0.3 and 0.4 eV off on average, and up to 0.9 and 1.2; the surface energy is untested."}, "notes": ["The band edges are the crystal's own, and leave out the face's states in the gap, which either side may hold.", "The cut isn't flat, but goes round some atoms.", "The cut breaks 17.4 Rb–Br (3.37 to 3.65 Å) bonds per nm², for the two new faces together.", "The slab's two sides end in the same planes, but their atoms may lie differently, so its energy and stress are their means, and any pair of numbers has one for each.", "The slab is bare and stoichiometric. A learned potential (PET-OMat) chose its cut and starting positions, from which r²SCAN+rVV10 relaxed it, with its middle held. A reconstruction may have been missed.", "The remaining notes are on the crystal's structure and ground state.", "The gap of a halide in r²SCAN+rVV10 is typically 25 to 35% too narrow, by our tests."], "structure": {"cell": {"a": 13.056, "c": 16.322}, "sites": [["Rb", "6a", 0, 0, 0.25], ["Rb", "18e", 0.3762, 0, 0.25], ["Ca", "6b", 0, 0, 0], ["Br", "36f", 0.0306, 0.1936, 0.3975]], "relaxed_in": "r²SCAN+rVV10", "starting_structure": "a calculated one from the Materials Cloud three-dimensional crystals database, as copied in the data set Massive Atomic Diversity", "slab": {"atoms": 66, "thickness_A": 27.9, "surface_cell": {"a": 9.3, "b": 9.3, "gamma": 90.8}}}, "values": {"mean_surface_energy_J_per_m2": 0.31, "ionisation_energy_eV": [6.08, 6.34], "electron_affinity_eV": [1.17, 1.43], "ionisation_energy_hse06_eV": [6.55, 6.81], "electron_affinity_hse06_eV": [1.01, 1.27], "filled_surface_states_above_valence_top_eV": 0.16, "mean_tensile_surface_stress_averaged_over_directions_N_per_m": -0.1, "outer_atoms_move_out_from_slab_middle_A": [{"Br": -0.02}, {"Br": -0.04}]}, "ground_state": {"method": "r²SCAN+rVV10", "program": "dft", "energy_above_hull_meV_per_atom": 0, "magnetic_order": "none"}, "notes_on_the_results": {"notes": ["Another cut of this face gives 0.28 J/m², as the mean of its two sides."]}, "run_times": {"this_property": ["The learned potential PET-OMat, first guess at the structure, which DFT may not use (22 atoms): 11 s on 4 vCPUs (AMD EPYC).", "The learned potential PET-OMat, screening and relaxations of candidate slabs, 4 runs: from 2.0 min (at most 128 atoms, 1 face) to 5.6 min (at most 128 atoms, 13 faces) on 16 vCPUs, summing to 13 min.", "r²SCAN+rVV10 relaxation in a fixed cell, 8 runs (4 k-points, cell with vacuum): from 17 s (44 atoms, 4 steps) to 70 s (44 atoms, 5 steps) on 16 vCPUs, summing to 7.2 min.", "r²SCAN+rVV10 single point, 14 runs (cell with vacuum): from 13 s (44 atoms, 2 k-points) to 2.8 min (66 atoms, 9 k-points) on 16 vCPUs, summing to 12 min.", "r²SCAN+rVV10 single point, 3 runs (22 atoms): from 14 s to 33 s (both of those: 24 k-points) on 4 vCPUs, summing to 66 s.", "r²SCAN+rVV10 single point with band energies, 4 runs (66 atoms, bands at 14 k-points, cell with vacuum): from 94 s (6 k-points) to 4.1 min (9 k-points) on 16 vCPUs, summing to 9.8 min.", "r²SCAN+rVV10 single point with band energies, 2 runs (22 atoms, bands at 1 k-point): 16 s (2×2×2 k-mesh) and 23 s (3×3×3 k-mesh) on 4 vCPUs (Intel Xeon).", "HSE06 single point with band energies (22 atoms, 2×2×2 k-mesh, bands at 1 k-point): 16 s on 32 vCPUs (AMD EPYC).", "HSE06 single point, 4 runs (44 atoms, cell with vacuum): from 30 s (2 k-points) to 1.9 min (4 k-points) on 16 vCPUs, summing to 5.2 min.", "Together these used 13 vCPU-hours.", "These runs were for 4 cuts of its faces together."]}}